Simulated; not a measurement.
{"formula": "Mg2Cu2Si", "space_group": "C2/c", "property": "plasma frequency and Fermi velocity", "method": {"name": "r²SCAN", "program": "The DFT code and BoltzTraP2 26.3.1", "known_error": "In our tests on 28 metals, its plasma frequencies missed the measured ones by 13% in the median and were mostly too high, most of all in the magnets Fe and FeSn, at 1.7 and 2.6 times the measured."}, "notes": ["BoltzTraP2 interpolated the bands from 988 irreducible k-points. The sums over the Fermi surface are at 300 K, without spin–orbit coupling. The plasma frequency is Drude's, unscreened. All electrons are taken to have one mean free path λ, which isn't calculated. Correlations that make electrons heavier are left out."], "structure": {"cell": {"a": 8.83, "b": 5.265, "c": 6.855, "beta": 105.95}, "sites": [["Mg", "8f", 0.1568, 0.1164, 0.1483], ["Cu", "8f", 0.1224, 0.3676, 0.486], ["Si", "4e", 0, 0.6869, 0.25]], "relaxed_in": "r²SCAN", "starting_structure": "a calculated one from the Alexandria database"}, "values": {"plasma_frequency_eV": 4.61, "rms_fermi_velocity_1e5_m_per_s": 6.9, "resistivity_times_mean_free_path_1e-16_ohm_m2": 17.2, "lowest_plasma_frequency_eV": 4.35, "highest_plasma_frequency_eV": 4.79, "resistivity_times_mean_free_path_along_best_axis_1e-16_ohm_m2": 15.4, "resistivity_times_mean_free_path_along_worst_axis_1e-16_ohm_m2": 18.9}, "ground_state": {"method": "r²SCAN", "program": "dft", "energy_above_hull_meV_per_atom": 90, "magnetic_order": "none"}, "notes_on_the_results": {"notes": ["The plasma frequency is 4.79 eV along b, 4.66 at 3° from [10−1] and 4.35 at 12° from [101], with a root mean square of 4.61. On their own k-mesh, these sums have 0.26 states per eV and atom at the Fermi level.", "The resistivity times λ is 15.4 × 10⁻¹⁶ Ω m² along b, 17.6 at 9° from a and 18.9 at 9° from the normal to the ab plane, with a harmonic mean of 17.2."]}, "run_times": {"this_property": ["r²SCAN single point with band energies, 5 runs (10 atoms, 300 k-points): from 10 s (bands at 320 k-points) to 20 s (bands at 988 k-points) on 16 vCPUs (AMD EPYC), summing to 67 s.", "BoltzTraP2, band interpolation and Boltzmann transport, 3 runs (10 atoms, 4 bands): from 6 s (140 irreducible k-points) to 15 s (988 irreducible k-points) on 4 vCPUs (AMD EPYC), summing to 28 s.", "Together these used 20 vCPU-minutes."]}}